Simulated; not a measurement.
{"formula": "NiAl", "space_group": "Pm-3m", "property": "a first look at the mean thermal expansion and, from orthorhombic up, each axis's", "method": {"name": "quasi-harmonic phonons in a learned potential, starting from the crystal as relaxed in r²SCAN", "program": "the learned potential PET-MAD", "settings": {"potential": "PET-MAD"}, "run_in": "PET-MAD", "by_quantity": ["bulk modulus: PET-MAD, Reuss's bound at 300 K, on a structure that the potential relaxed and DFT didn't", "Grüneisen parameter, linear thermal expansion: PET-MAD, quasi-harmonic to first order, on a structure that the potential relaxed and DFT didn't, at 300 K", "heat capacity: PET-MAD, quasi-harmonic to first order, at constant pressure, on a structure that the potential relaxed and DFT didn't, at 300 K", "mean linear thermal expansion: PET-MAD, quasi-harmonic to first order, on a structure that the potential relaxed and DFT didn't"], "in_general": "The potential, not DFT, relaxes the crystal, whose phonons are calculated with it pulled and pushed. Grüneisen's relation gives the expansion, at the volume of 0 K. A potential's phonons can change erratically with strain. Which axis expands most is often wrong. The potential gives the forces and stresses. Our own scripts relax the crystal and take its compliance and force constants by finite differences, phonopy interpolates those, and the scripts sum over the modes.", "caveats": ["This first-order formula was chosen here over the full quasi-harmonic one because it matched measured expansions better, and this crystal may have been among those compared."]}, "values": {"mean_linear_thermal_expansion_at_300_K_by_a_learned_potential_in_10⁻⁶/K": 13.6, "mean_linear_thermal_expansion_from_300_to_1000_K_by_a_learned_potential_in_10⁻⁶/K": 14.7, "mean_Grüneisen_parameter_at_300_K_by_a_learned_potential": 1.83, "thermal_pressure_coefficient_at_300_K_by_a_learned_potential_in_MPa/K": 5.72, "Reuss_bulk_modulus_at_300_K_by_a_learned_potential_in_GPa": "135.3 (and 144.8 at 0 K without vibrations)", "heat_capacity_at_constant_pressure_at_300_K_by_a_learned_potential_in_J/(K·mol_of_atoms)": 22.8, "thermal_expansion_along_a_at_300_K_by_a_learned_potential_in_10⁻⁶/K": 13.6, "thermal_expansion_along_b_at_300_K_by_a_learned_potential_in_10⁻⁶/K": 13.6, "thermal_expansion_along_c_at_300_K_by_a_learned_potential_in_10⁻⁶/K": 13.6}, "structure": {"cell": {"a": 2.863}, "sites": [["Ni", "1a", 0, 0, 0], ["Al", "1b", 0.5, 0.5, 0.5]], "relaxed_in": "r²SCAN", "starting_structure": "a measured one from the Crystallography Open Database"}, "notes_on_the_results": {"notes": ["Thermal expansion, quasi-harmonic to first order, in the learned potential PET-MAD, which learned r²SCAN. The potential itself relaxed the crystal, to 11.74 Å³ per atom, and every value here is for that structure, which DFT didn't relax. The phonons are on a dense mesh, with the crystal pulled and pushed a little. It leaves out electrons, spins, defects, melting and other changes of phase, and any anharmonicity beyond the modes' shift with strain.", "At 300 K the mean linear coefficient is 13.6 × 10⁻⁶/K. The mean coefficient is 7.0 at 100 K, 12.0 at 200 K, 14.3 at 400 K, 14.6 at 500 K, 14.9 at 700 K and 15.1 at 1000 K, and averages 14.7 from 300 to 1000 K. The modes and the stiffness are kept as at 0 K, so a real crystal's coefficient usually rises further when hot.", "At 300 K the coefficient is the mean Grüneisen parameter, 1.83, times the heat capacity, 3.13 J/(K cm³), over three times the bulk modulus, 140.1 GPa by Reuss's bound, all at the volume that zero-point motion gives at 0 K. The first two multiply to the thermal pressure coefficient, by which the pressure rises at fixed volume: 5.72 MPa/K.", "The lower half of the modes, at 149 cm⁻¹ on average and with 90% of their kinetic energy on Ni, have a Grüneisen parameter of 1.81, and add 7.2 × 10⁻⁶/K to the mean coefficient. For the upper half (314 cm⁻¹, 90% on Al) those are 1.85 and 6.4.", "Zero-point motion changes the static crystal's volume by +0.76%, and warming to 300 K by a further +0.77%. That takes the bulk modulus from the static crystal's 144.8 GPa to 135.3. The heat capacity at 300 K is 22.3 J/(K·mol of atoms) at constant volume, and 22.8 at constant pressure."]}, "run_times": {"this_calculation": ["The learned potential PET-MAD, relaxation (2 atoms): 12 s on 4 vCPUs (Intel Xeon).", "The learned potential PET-MAD, relaxation, and quasi-harmonic phonons in supercells (2-atom unit cell): 27 s on 4 vCPUs (Intel Xeon).", "Together these used 2.6 vCPU-minutes."]}}